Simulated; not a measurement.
{"formula": "MgCdTe2", "space_group": "Cm", "property": "point defect", "of": {"defect": "Li on Mg's site", "site": ["Mg", "2a", 0.2507, 0, 0.7508]}, "method": {"name": "DD-RSH-CAM supercell at one k-point, with the atoms held where r²SCAN+rVV10 left them after a search in PBEsol, and corrected for its size", "program": "VASP 6.6.1, with our DFT code for the band gap and the permittivities, and pydefect 0.10.1 for the correction", "known_error": "Four deep acceptors' levels were 0.4 to 1.2 eV deeper than measured."}, "notes": ["Charges from +1 to −1 were calculated, in a supercell of 48 atoms whose images lie 12.1 Å apart. There, at one mean-value k-point, away from Γ, VASP relaxed eleven defect structures with PBEsol, and then, with r²SCAN+rVV10, the best at each charge that the defect held. A relaxation stops, often at its first step in the second functional, once it is predicted to gain under 4 meV more in the first or 8 meV in the second, and that gain is counted. One that runs out of steps may have up to 50 meV left. The size correction (after Kumagai and Oba) uses a static permittivity of 8.6 to 8.7 by axis. Of two sites it is on the one that is lowest at a charge of −1, by 0.00 eV in PBEsol. Its other charges were started only there, and on another site its levels may differ.", "This Li has no valence electron left to give once the defect's charge is −1, so at +1 the further holes are on the host's atoms. Only the nearest neighbours are listed, so longer bonds may be left out.", "The remaining notes are on the crystal's structure and ground state.", "The gap in r²SCAN+rVV10 is typically 20 to 30% too narrow, by our tests.", "With spin–orbit coupling a gap in r²SCAN+rVV10 is usually too narrow, so it needn't be nearer the real one than the gap without."], "caution": "Some of these results are doubtful; see the notes after them.", "values": {"host_band_gap_eV": 2.93, "stable_charges": [1, -1], "further_charges_may_be_stable": true, "transition_levels": [{"charges": "+1/-1", "above_valence_band_eV": 0.36, "below_conduction_band_eV": 2.57}]}, "structure": {"cell": {"a": 15.197, "b": 4.586, "c": 7.92, "beta": 100.07}, "sites": [["Mg", "2a", 0, 0, 0], ["Mg", "2a", 0.2507, 0, 0.7508], ["Cd", "2a", 0.5011, 0, 0.5003], ["Cd", "2a", 0.7504, 0, 0.2471], ["Te", "2a", 0.065, 0, 0.6922], ["Te", "2a", 0.3123, 0, 0.4398], ["Te", "2a", 0.5613, 0, 0.1826], ["Te", "2a", 0.814, 0, 0.9322]], "relaxed_in": "r²SCAN+rVV10", "starting_structure": "a calculated one from the Alexandria database"}, "ground_state": {"method": "r²SCAN+rVV10", "program": "our DFT code", "energy_above_hull_meV_per_atom": 2, "magnetic_order": "none"}, "notes_on_the_results": {"notes": ["VASP then ran DD-RSH-CAM on three of the defect's structures and on the perfect cell, with the atoms held. Those are the states that were stable in r²SCAN or might become so, and the hybrid hasn't tested any other charge. The valence-band top is the perfect cell's highest level, moved by r²SCAN's step from its k-point to the true top, and the gap of 2.9 eV is DD-RSH-CAM's by our DFT code. These values leave out spin–orbit coupling, which narrows the ground state's gap by 0.25 eV. DD-RSH-CAM's share of exact exchange falls from 100% at short range to 17% at long range, which is the inverse of the crystal's electronic permittivity, and is half way between at 0.4 Å.", "As the Fermi level rises through the gap, the defect's charge goes from +1 to −1. (+1/−1) lies 0.36 eV above the valence-band top and 2.57 eV below the conduction-band bottom. It takes more than one electron at once (negative U), and there the charge 0 lies 0.26 eV higher by a hydrogen-like estimate.", "Counting from the valence-band top, the study from r²SCAN+rVV10's energies, in HSE06's gap of 2.4 eV, has (0/−1) shallow, about 0.099 eV from the valence-band top by a hydrogen-like model.", "At a charge of −1, it has 4 Te at 2.72 Å, where Mg had 4 Te at 2.78 Å. At a charge of +1, it has 4 Te at 2.61 to 2.79 Å, where Mg had 4 Te at 2.78 Å, and lies 0.6 Å off the site, and 2 Te atoms have moved 0.8 to 0.9 Å off their sites, and two Te have formed a bond of 2.85 Å.", "In DD-RSH-CAM some of the charge is in a band at a charge of 0, so that state is left out.", "These further numbers aren't settled. A state at a charge of 0 isn't counted, since some of the charge is in a band. If it is counted, then by DD-RSH-CAM's own states, at +1, 0 and −1, (+1/0) lies 0.28 eV above the valence-band top, and (0/−1) lies 0.44 eV above the valence-band top. The energy of so spread a hole depends on the cell. At its one k-point, the perfect crystal's highest filled level lies 0.08 eV below the valence-band top, and the hole gains up to 0.25 eV by exchange with itself.", "A charge of 0 came out stable in r²SCAN, and here its energy is only an estimate, so the level that skips it may be false."]}, "run_times": {"this_property": ["Our DFT code, r²SCAN DFPT permittivity and Born charges with their ground state (8 atoms, 72 k-points, further k-points of its own for the field's response): 49 s on 16 vCPUs (AMD EPYC).", "Our DFT code, RPA@r²SCAN dielectric matrix at one q-point with its ground state (8 atoms, 3 k-points, 1,133 empty bands, 150 eV screening cutoff): 35 s on 16 vCPUs (AMD EPYC).", "Our DFT code, DD-RSH-CAM single point (8 atoms, 36 k-points): 68 s on 16 vCPUs (AMD EPYC).", "Our DFT code, DD-RSH-CAM's screened stand-in single point with band energies (8 atoms, 36 k-points, bands at 1 k-point): 92 s on 16 vCPUs (AMD EPYC).", "Our DFT code, r²SCAN single point, 2 runs (8 atoms): 9 s (36 k-points) and 25 s (128 k-points) on 4 vCPUs.", "Our DFT code, r²SCAN single point with band energies (8 atoms, 36 k-points, bands at 100 k-points): 13 s on 16 vCPUs (AMD EPYC).", "Our DFT code, r²SCAN single point with band energies, 4 runs (8 atoms): from 8 s (36 k-points, bands at 10 k-points) to 24 s (80 k-points, bands at 4 k-points) on 4 vCPUs (AMD EPYC), summing to 51 s.", "Our DFT code, HSE06 single point with band energies (8 atoms, 36 k-points, bands at 1 k-point): 64 s on 16 vCPUs (AMD EPYC).", "Our DFT code, r²SCAN DFPT Γ-point phonons, permittivity and Born charges with their ground state (8 atoms, 72 k-points, further k-points of its own for the field's response): 1.8 min on 16 vCPUs (AMD EPYC).", "pydefect, finite-size charge corrections, 12 runs: 2 to 3 s each on 4 vCPUs (AMD EPYC), summing to 25 s.", "Its runs, timed or not, include those on the perfect crystal, and the semilocal search for the defect's structures."]}}